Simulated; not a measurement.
{"material": "amorphous Si₁O₁.₂₂N₀.₅₂ on InAlAs₂", "family": "amorphous insulators on silicon, germanium and other cubic channels", "design": {"channel": "InAlAs2", "host": "Si", "guest": null, "share": 0.2, "nitrogen": 0.3}, "what": "one periodic stack of amorphous Si₁O₁.₂₂N₀.₅₂ and InAlAs₂(001), with two interfaces", "formula": "Al24In24As40N36O82Si62", "method": "A stack is periodic, with two abrupt interfaces on InAlAs₂(001), and has no native oxide, interlayer, hydrogen or fixed charge. Both of the channel's faces end in Al and In. The insulator has just enough extra anions to take the electrons of the faces' cut bonds. The channel is an unstrained, ordered cell of eight atoms, and not a random alloy. The insulator was melted and quenched between the faces by the learned potential PET-MAD, with every mass set to 25 u, under restraints that keep the channel whole, its back bonds free of anions, the anions apart and the film unpolarised. Then r²SCAN relaxed it for up to about eight steps at one k-point, with the channel's inner planes held, and lined up the two sides by the potentials at their atoms. The insulator's edges are medians over 6 cells of the glass alone, which PET-MAD quenched and r²SCAN relaxed. They are from PBE0 with 1/ε∞ of exact exchange, in one snapshot of PET-MAD's zero-point and 300 K vibrations. The channel's edges are HSE06's at r²SCAN's lattice, with the valence edge raised as spin–orbit coupling raises r²SCAN's. The code is our DFT code, but for the channel's lattice and spin–orbit shift and the glass's ε∞, which are VASP's.", "check_against_measurements": {"summary": "This method failed its check, against internal photoemission from one group on 12 channels and photoemission from seven groups on silicon. Between channels, a change in the insulator's conduction edge over the channel's valence edge was 0.68 eV off (root mean square), where 0.5 was allowed and predicting no change gives 0.70. A change of insulator was 0.69 eV off for electrons, against 0.64, and 0.87 for holes, against 0.92. Without silica, both were about twice as far off as predicting no change. Against internal photoemission, the conduction edges of insulators other than silica lay 0.5 eV too low on silicon, on average, and 0.5 eV too high on germanium. Barriers for holes were 0.7 eV too high on average, and Al₂O₃'s and HfO₂'s on silicon 0.9 to 2.3 eV too high. Nine of the alloy channels weren't compared, SiGe among them. The channel's gap, which the barrier for electrons subtracts, is unchecked, as are the density, the permittivity and the bonds.", "properties": {}}, "caveats": ["The potential feels no long-range field, and it sets where the ions near the interface end up, and so the interface's dipole. Melting eight pairs again in r²SCAN moved their mean barriers by up to 0.7 eV, and the standard errors leave that out.", "A stack has a gap if r²SCAN gives it over 0.3 eV at its one k-point. The others are averaged in, and the mean is unsound if they are the majority.", "By our own rule, a cell is partly crystallised if its cations' strongest Bragg peak is over half a perfect crystal's. Glassy ones have 0.15 to 0.4 of it, and some lie between.", "The hybrid's gaps of these glasses can miss those of real films by about 2 eV either way. Silica's is 9.9 eV against a measured 8.9 (Afanas'ev and Stesmans, 2000)."], "this_stack": {"electron_barrier_ev": 3.164, "hole_barrier_ev": 2.051, "r2scan_gap_at_one_k_point_ev": 0.031}, "mean_of_all_stacks": {"electron_barrier_ev": 2.611, "hole_barrier_ev": 2.604, "percent_with_a_gap": 90.0}, "partly_crystallised": false, "strongest_bragg_peak_of_the_cations": 0.197, "mean_atom_of_the_channel_faces": {"bonds_to_insulator_anions": 2.0, "bonds_to_insulator_cations": 0.188, "bonds_along_the_face": 0.0, "share_with_under_four_bonds": 0.25}, "largest_force_left_ev_angstrom": 0.512, "quench_ps": 13.8, "structure_from_learned_potential": {"lattice_angstrom": [[11.771, 0.0, 0.0], [0.0, 11.771, 0.0], [0.0, 0.0, 33.361]], "sites_fractional": [["Al", 0.0193, 0.0376, 0.432], ["In", 0.2611, 0.2827, 0.4288], ["Al", 0.9984, 0.5154, 0.4642], ["In", 0.2166, 0.701, 0.4393], ["Al", 0.5096, 0.9726, 0.45], ["In", 0.7946, 0.303, 0.4345], ["Al", 0.4855, 0.5465, 0.4445], ["In", 0.7441, 0.7328, 0.4412], ["As", 0.1012, 0.3905, 0.3941], ["As", 0.4043, 0.1257, 0.4017], ["As", 0.1147, 0.8726, 0.3985], ["As", 0.3822, 0.6382, 0.3908], ["As", 0.6078, 0.3904, 0.4031], ["As", 0.8873, 0.1435, 0.3901], ["As", 0.6183, 0.8716, 0.3973], ["As", 0.8951, 0.6173, 0.4002], ["Al", 0.0106, 0.26, 0.349], ["In", 0.259, 0.0037, 0.3561], ["Al", 0.9985, 0.7499, 0.3537], ["In", 0.2485, 0.4986, 0.3511], ["Al", 0.5072, 0.2522, 0.3552], ["In", 0.7503, 0.0016, 0.3529], ["Al", 0.5048, 0.7566, 0.3505], ["In", 0.7512, 0.504, 0.3541], ["As", 0.1142, 0.125, 0.3087], ["As", 0.3858, 0.375, 0.3087], ["As", 0.1142, 0.625, 0.3087], ["As", 0.3858, 0.875, 0.3087], ["As", 0.6142, 0.125, 0.3087], ["As", 0.8858, 0.375, 0.3087], ["As", 0.6142, 0.625, 0.3087], ["As", 0.8858, 0.875, 0.3087], ["Al", 0.0, 0.0, 0.2646], ["In", 0.25, 0.25, 0.2646], ["Al", 0.0, 0.5, 0.2646], ["In", 0.25, 0.75, 0.2646], ["Al", 0.5, 0.0, 0.2646], ["In", 0.75, 0.25, 0.2646], ["Al", 0.5, 0.5, 0.2646], ["In", 0.75, 0.75, 0.2646], ["As", 0.1142, 0.375, 0.2205], ["As", 0.3858, 0.125, 0.2205], ["As", 0.1142, 0.875, 0.2205], ["As", 0.3858, 0.625, 0.2205], ["As", 0.6142, 0.375, 0.2205], ["As", 0.8858, 0.125, 0.2205], ["As", 0.6142, 0.875, 0.2205], ["As", 0.8858, 0.625, 0.2205], ["Al", 0.0, 0.25, 0.1764], ["In", 0.25, 0.0, 0.1764], ["Al", 0.0, 0.75, 0.1764], ["In", 0.25, 0.5, 0.1764], ["Al", 0.5, 0.25, 0.1764], ["In", 0.75, 0.0, 0.1764], ["Al", 0.5, 0.75, 0.1764], ["In", 0.75, 0.5, 0.1764], ["As", 0.1142, 0.125, 0.1323], ["As", 0.3858, 0.375, 0.1323], ["As", 0.1142, 0.625, 0.1323], ["As", 0.3858, 0.875, 0.1323], ["As", 0.6142, 0.125, 0.1323], ["As", 0.8858, 0.375, 0.1323], ["As", 0.6142, 0.625, 0.1323], ["As", 0.8858, 0.875, 0.1323], ["Al", 0.0091, 0.9918, 0.0916], ["In", 0.2514, 0.2525, 0.0873], ["Al", 0.9983, 0.5079, 0.0867], ["In", 0.2617, 0.7417, 0.0851], ["Al", 0.4919, 0.0031, 0.0876], ["In", 0.7526, 0.2521, 0.0889], ["Al", 0.5124, 0.4972, 0.0871], ["In", 0.7444, 0.7494, 0.0855], ["As", 0.1098, 0.375, 0.0442], ["As", 0.3999, 0.1384, 0.0406], ["As", 0.1196, 0.8737, 0.0455], ["As", 0.4107, 0.6214, 0.0396], ["As", 0.6471, 0.3966, 0.0446], ["As", 0.8956, 0.1178, 0.0524], ["As", 0.5915, 0.8696, 0.0432], ["As", 0.8939, 0.6437, 0.0418], ["Al", 0.9965, 0.2329, 0.0032], ["In", 0.2158, 0.0455, 0.01], ["Al", 0.9692, 0.807, 0.9951], ["In", 0.2589, 0.4982, 0.0045], ["Al", 0.5554, 0.2585, 0.0008], ["In", 0.7295, 0.0166, 0.0157], ["Al", 0.5048, 0.7532, 0.9861], ["In", 0.816, 0.4946, 0.9899], ["O", 0.3264, 0.6764, 0.8949], ["Si", 0.4466, 0.1174, 0.8154], ["Si", 0.8721, 0.764, 0.7909], ["N", 0.0035, 0.8206, 0.5082], ["N", 0.0659, 0.2395, 0.7194], ["O", 0.6647, 0.9877, 0.7811], ["Si", 0.5857, 0.3717, 0.5336], ["O", 0.6329, 0.9433, 0.5661], ["Si", 0.6294, 0.5924, 0.9227], ["Si", 0.8911, 0.1169, 0.5715], ["O", 0.2463, 0.5436, 0.5447], ["O", 0.8849, 0.3825, 0.8911], ["N", 0.9865, 0.4707, 0.7465], ["Si", 0.8875, 0.9532, 0.9413], ["N", 0.7614, 0.8062, 0.6275], ["N", 0.9333, 0.6306, 0.7908], ["O", 0.1437, 0.8926, 0.5631], ["N", 0.9766, 0.4993, 0.9572], ["O", 0.3762, 0.5682, 0.4795], ["O", 0.3895, 0.2097, 0.8459], ["Si", 0.3514, 0.303, 0.8801], ["O", 0.0854, 0.4209, 0.6733], ["O", 0.9318, 0.238, 0.7808], ["N", 0.7213, 0.7708, 0.792], ["Si", 0.8574, 0.9443, 0.7244], ["N", 0.8025, 0.8609, 0.9112], ["Si", 0.1542, 0.8309, 0.6065], ["N", 0.1043, 0.299, 0.6012], ["O", 0.1518, 0.5146, 0.8029], ["N", 0.7247, 0.8883, 0.7139], ["O", 0.3708, 0.9245, 0.5482], ["Si", 0.5833, 0.0144, 0.6049], ["O", 0.3339, 0.6493, 0.7212], ["O", 0.5121, 0.5284, 0.9133], ["Si", 0.6404, 0.8758, 0.5237], ["O", 0.7136, 0.2638, 0.9161], ["Si", 0.0158, 0.3942, 0.575], ["O", 0.5402, 0.5065, 0.5337], ["N", 0.8842, 0.9643, 0.6746], ["O", 0.4653, 0.1949, 0.7747], ["Si", 0.6851, 0.0527, 0.8232], ["O", 0.1357, 0.5716, 0.9063], ["N", 0.7851, 0.8216, 0.5068], ["N", 0.8719, 0.4323, 0.5634], ["Si", 0.2516, 0.7439, 0.7429], ["O", 0.0756, 0.3151, 0.9188], ["N", 0.727, 0.4962, 0.9328], ["Si", 0.0001, 0.9963, 0.647], ["O", 0.2507, 0.0863, 0.5908], ["Si", 0.028, 0.2701, 0.5097], ["Si", 0.84, 0.3492, 0.5231], ["O", 0.6636, 0.6985, 0.8786], ["Si", 0.166, 0.227, 0.9365], ["Si", 0.1741, 0.9937, 0.72], ["Si", 0.775, 0.6741, 0.6402], ["Si", 0.7492, 0.3886, 0.899], ["O", 0.549, 0.3844, 0.7956], ["O", 0.7116, 0.3625, 0.5072], ["O", 0.7752, 0.5864, 0.7368], ["O", 0.423, 0.4167, 0.7326], ["O", 0.0264, 0.9397, 0.9661], ["Si", 0.0669, 0.8601, 0.9257], ["O", 0.3907, 0.9951, 0.7996], ["N", 0.9296, 0.3608, 0.4782], ["N", 0.5178, 0.8162, 0.8305], ["Si", 0.0002, 0.6457, 0.6064], ["O", 0.8758, 0.3552, 0.6898], ["Si", 0.8047, 0.1865, 0.7679], ["N", 0.1403, 0.689, 0.6034], ["O", 0.3802, 0.9041, 0.8842], ["O", 0.7295, 0.2492, 0.7337], ["O", 0.3187, 0.7905, 0.7826], ["O", 0.0909, 0.0344, 0.7579], ["O", 0.2011, 0.8542, 0.9196], ["Si", 0.1932, 0.0998, 0.4918], ["O", 0.6378, 0.3496, 0.5791], ["O", 0.6072, 0.5857, 0.8181], ["Si", 0.75, 0.9061, 0.6612], ["N", 0.6249, 0.7118, 0.9519], ["O", 0.4539, 0.983, 0.6155], ["O", 0.4891, 0.3502, 0.9675], ["O", 0.1243, 0.1371, 0.4506], ["O", 0.2641, 0.1017, 0.7189], ["O", 0.1732, 0.9648, 0.4907], ["Si", 0.1727, 0.1751, 0.6909], ["Si", 0.7744, 0.2013, 0.9541], ["O", 0.3945, 0.8034, 0.9567], ["Si", 0.0619, 0.576, 0.7727], ["O", 0.7793, 0.1672, 0.5916], ["N", 0.1457, 0.5623, 0.4701], ["O", 0.0445, 0.8725, 0.6307], ["O", 0.8408, 0.0827, 0.9431], ["N", 0.9852, 0.9477, 0.8963], ["Si", 0.0042, 0.3715, 0.7084], ["Si", 0.1439, 0.8542, 0.5174], ["O", 0.7258, 0.1774, 0.808], ["N", 0.5527, 0.0539, 0.8459], ["Si", 0.3349, 0.9742, 0.5928], ["O", 0.6944, 0.2681, 0.6523], ["N", 0.2785, 0.3626, 0.4859], ["Si", 0.9034, 0.7181, 0.5192], ["O", 0.877, 0.0011, 0.5457], ["N", 0.1218, 0.1677, 0.9786], ["O", 0.9199, 0.006, 0.4685], ["O", 0.3074, 0.2752, 0.5596], ["O", 0.9148, 0.8464, 0.7544], ["Si", 0.1812, 0.3749, 0.6407], ["N", 0.2856, 0.2228, 0.9143], ["O", 0.7883, 0.9977, 0.8483], ["O", 0.7394, 0.5693, 0.6099], ["O", 0.3701, 0.5576, 0.7898], ["Si", 0.2078, 0.5575, 0.5912], ["N", 0.0086, 0.7392, 0.9456], ["N", 0.1086, 0.0464, 0.6764], ["Si", 0.0672, 0.6077, 0.948], ["Si", 0.9592, 0.3776, 0.9325], ["Si", 0.6754, 0.8026, 0.9155], ["O", 0.605, 0.616, 0.4672], ["O", 0.1332, 0.6788, 0.752], ["Si", 0.1953, 0.2062, 0.5731], ["N", 0.8852, 0.2949, 0.9689], ["O", 0.2591, 0.7723, 0.5087], ["N", 0.2968, 0.4468, 0.8624], ["O", 0.7208, 0.6137, 0.5338], ["O", 0.6609, 0.0015, 0.6443], ["N", 0.9107, 0.6676, 0.5668], ["O", 0.6717, 0.4107, 0.8602], ["Si", 0.6552, 0.8678, 0.7569], ["Si", 0.6613, 0.5639, 0.7114], ["O", 0.8404, 0.8931, 0.986], ["O", 0.0739, 0.3897, 0.5304], ["Si", 0.28, 0.4703, 0.8121], ["O", 0.4034, 0.8859, 0.469], ["Si", 0.4392, 0.3319, 0.7718], ["O", 0.5464, 0.5976, 0.7355], ["O", 0.9761, 0.0813, 0.6082], ["O", 0.659, 0.4316, 0.7], ["Si", 0.8605, 0.5231, 0.7667], ["Si", 0.5902, 0.6259, 0.5172], ["N", 0.1226, 0.17, 0.5284], ["Si", 0.362, 0.272, 0.514], ["Si", 0.4327, 0.8633, 0.7904], ["Si", 0.3945, 0.8311, 0.5131], ["N", 0.2657, 0.4773, 0.6251], ["O", 0.0551, 0.5144, 0.5953], ["N", 0.4996, 0.2842, 0.5124], ["Si", 0.6276, 0.7181, 0.8274], ["N", 0.5327, 0.7634, 0.5243], ["O", 0.5858, 0.9013, 0.9053], ["O", 0.9112, 0.8149, 0.8341], ["N", 0.6709, 0.1651, 0.9868], ["O", 0.3133, 0.3485, 0.7922], ["O", 0.6813, 0.6471, 0.6749], ["Si", 0.5073, 0.924, 0.8665], ["O", 0.3225, 0.4794, 0.9397], ["N", 0.9119, 0.2263, 0.5369], ["Si", 0.8736, 0.9034, 0.8683], ["O", 0.7747, 0.4432, 0.7932], ["O", 0.5183, 0.8461, 0.7523], ["O", 0.2167, 0.8629, 0.7199], ["N", 0.8727, 0.0724, 0.747], ["Si", 0.6512, 0.4548, 0.8152], ["O", 0.9054, 0.6114, 0.4891], ["Si", 0.0015, 0.1432, 0.7518], ["Si", 0.2584, 0.5052, 0.4962], ["Si", 0.6693, 0.2391, 0.6059], ["Si", 0.8971, 0.926, 0.5059], ["Si", 0.2688, 0.5487, 0.8992], ["Si", 0.8055, 0.5638, 0.5684], ["Si", 0.7415, 0.324, 0.6929], ["Si", 0.417, 0.5549, 0.7429], ["O", 0.3238, 0.1419, 0.4938], ["O", 0.2747, 0.8781, 0.6212], ["O", 0.1609, 0.6239, 0.9833], ["O", 0.6103, 0.9656, 0.4885], ["O", 0.9182, 0.6418, 0.6453], ["O", 0.5688, 0.15, 0.5978], ["Si", 0.3285, 0.8057, 0.9141], ["O", 0.2393, 0.2632, 0.6627], ["Si", 0.4468, 0.4088, 0.927]]}, "structure_after_r2scan": {"lattice_angstrom": [[11.771, 0.0, 0.0], [0.0, 11.771, 0.0], [0.0, 0.0, 33.361]], "sites_fractional": [["Al", 0.9946, 0.0257, 0.4349], ["In", 0.2695, 0.2738, 0.4308], ["Al", 0.0015, 0.4767, 0.4713], ["In", 0.2025, 0.6855, 0.4401], ["Al", 0.506, 0.9511, 0.4522], ["In", 0.7784, 0.2963, 0.4341], ["Al", 0.4789, 0.5377, 0.4421], ["In", 0.7375, 0.7206, 0.4409], ["As", 0.1023, 0.3754, 0.397], ["As", 0.403, 0.1138, 0.4026], ["As", 0.1068, 0.8684, 0.4005], ["As", 0.3715, 0.6352, 0.3911], ["As", 0.5982, 0.3848, 0.4014], ["As", 0.8769, 0.1378, 0.3908], ["As", 0.614, 0.862, 0.3975], ["As", 0.8929, 0.6137, 0.3997], ["Al", 0.0039, 0.2533, 0.3499], ["In", 0.2525, 0.9972, 0.3567], ["Al", 0.9933, 0.7473, 0.3536], ["In", 0.2421, 0.4914, 0.3517], ["Al", 0.5006, 0.2457, 0.3545], ["In", 0.7449, 0.9944, 0.3527], ["Al", 0.498, 0.7505, 0.3506], ["In", 0.7484, 0.5019, 0.3542], ["As", 0.1142, 0.125, 0.3087], ["As", 0.3858, 0.375, 0.3087], ["As", 0.1142, 0.625, 0.3087], ["As", 0.3858, 0.875, 0.3087], ["As", 0.6142, 0.125, 0.3087], ["As", 0.8858, 0.375, 0.3087], ["As", 0.6142, 0.625, 0.3087], ["As", 0.8858, 0.875, 0.3087], ["Al", 0.0, 0.0, 0.2646], ["In", 0.25, 0.25, 0.2646], ["Al", 0.0, 0.5, 0.2646], ["In", 0.25, 0.75, 0.2646], ["Al", 0.5, 0.0, 0.2646], ["In", 0.75, 0.25, 0.2646], ["Al", 0.5, 0.5, 0.2646], ["In", 0.75, 0.75, 0.2646], ["As", 0.1142, 0.375, 0.2205], ["As", 0.3858, 0.125, 0.2205], ["As", 0.1142, 0.875, 0.2205], ["As", 0.3858, 0.625, 0.2205], ["As", 0.6142, 0.375, 0.2205], ["As", 0.8858, 0.125, 0.2205], ["As", 0.6142, 0.875, 0.2205], ["As", 0.8858, 0.625, 0.2205], ["Al", 0.0, 0.25, 0.1764], ["In", 0.25, 0.0, 0.1764], ["Al", 0.0, 0.75, 0.1764], ["In", 0.25, 0.5, 0.1764], ["Al", 0.5, 0.25, 0.1764], ["In", 0.75, 0.0, 0.1764], ["Al", 0.5, 0.75, 0.1764], ["In", 0.75, 0.5, 0.1764], ["As", 0.1142, 0.125, 0.1323], ["As", 0.3858, 0.375, 0.1323], ["As", 0.1142, 0.625, 0.1323], ["As", 0.3858, 0.875, 0.1323], ["As", 0.6142, 0.125, 0.1323], ["As", 0.8858, 0.375, 0.1323], ["As", 0.6142, 0.625, 0.1323], ["As", 0.8858, 0.875, 0.1323], ["Al", 0.0093, 0.9909, 0.091], ["In", 0.2503, 0.252, 0.0872], ["Al", 0.997, 0.5056, 0.0868], ["In", 0.2594, 0.7416, 0.0855], ["Al", 0.4915, 0.0026, 0.0873], ["In", 0.7517, 0.2524, 0.0892], ["Al", 0.5108, 0.497, 0.087], ["In", 0.7426, 0.7505, 0.0859], ["As", 0.1026, 0.3685, 0.0442], ["As", 0.3944, 0.1355, 0.0404], ["As", 0.1155, 0.8685, 0.0448], ["As", 0.4025, 0.6173, 0.04], ["As", 0.6441, 0.3932, 0.0436], ["As", 0.8889, 0.1136, 0.0527], ["As", 0.584, 0.8623, 0.0436], ["As", 0.8878, 0.6384, 0.0422], ["Al", 0.9875, 0.2263, 0.0028], ["In", 0.2119, 0.0392, 0.0082], ["Al", 0.96, 0.8001, 0.995], ["In", 0.2498, 0.4936, 0.0051], ["Al", 0.5462, 0.2506, 0.0006], ["In", 0.7229, 0.0094, 0.0164], ["Al", 0.4923, 0.7446, 0.9865], ["In", 0.8063, 0.4873, 0.9891], ["O", 0.3133, 0.6651, 0.8949], ["Si", 0.4323, 0.1022, 0.816], ["Si", 0.8562, 0.7443, 0.7936], ["N", 0.9946, 0.7946, 0.5077], ["N", 0.0513, 0.2207, 0.7195], ["O", 0.652, 0.9698, 0.7809], ["Si", 0.5791, 0.3385, 0.5325], ["O", 0.6284, 0.9102, 0.5678], ["Si", 0.6159, 0.5821, 0.9229], ["Si", 0.8834, 0.0897, 0.5714], ["O", 0.2476, 0.5242, 0.5456], ["O", 0.8725, 0.3753, 0.8911], ["N", 0.9707, 0.4534, 0.7461], ["Si", 0.8756, 0.9424, 0.9419], ["N", 0.7594, 0.7755, 0.63], ["N", 0.9163, 0.6111, 0.7911], ["O", 0.1339, 0.8703, 0.5631], ["N", 0.9667, 0.4899, 0.9576], ["O", 0.3741, 0.5557, 0.4791], ["O", 0.3789, 0.1978, 0.8462], ["Si", 0.3409, 0.2899, 0.881], ["O", 0.0678, 0.4002, 0.6724], ["O", 0.9166, 0.2194, 0.7807], ["N", 0.7061, 0.752, 0.7934], ["Si", 0.8459, 0.9215, 0.7269], ["N", 0.7889, 0.8487, 0.9129], ["Si", 0.144, 0.8072, 0.6066], ["N", 0.0991, 0.2785, 0.6004], ["O", 0.1348, 0.4956, 0.8039], ["N", 0.7139, 0.8631, 0.7155], ["O", 0.3637, 0.9007, 0.5495], ["Si", 0.579, 0.9834, 0.606], ["O", 0.3184, 0.6323, 0.7218], ["O", 0.4996, 0.5175, 0.9125], ["Si", 0.6323, 0.8448, 0.5252], ["O", 0.7036, 0.2525, 0.9161], ["Si", 0.0139, 0.3653, 0.5706], ["O", 0.533, 0.4731, 0.5295], ["N", 0.8767, 0.9344, 0.6765], ["O", 0.4489, 0.1784, 0.7748], ["Si", 0.6707, 0.0347, 0.8234], ["O", 0.1228, 0.561, 0.9062], ["N", 0.7763, 0.7903, 0.5071], ["N", 0.869, 0.4015, 0.5605], ["Si", 0.2363, 0.7254, 0.7447], ["O", 0.0649, 0.307, 0.9179], ["N", 0.7136, 0.4859, 0.9328], ["Si", 0.9909, 0.972, 0.6483], ["O", 0.2534, 0.0622, 0.5958], ["Si", 0.0258, 0.2211, 0.5069], ["Si", 0.8354, 0.3164, 0.5205], ["O", 0.6496, 0.6852, 0.8798], ["Si", 0.1543, 0.2189, 0.9363], ["Si", 0.1607, 0.9752, 0.7218], ["Si", 0.7673, 0.6393, 0.6402], ["Si", 0.7365, 0.378, 0.8993], ["O", 0.5313, 0.3689, 0.7964], ["O", 0.7041, 0.3287, 0.5067], ["O", 0.7606, 0.5685, 0.735], ["O", 0.4052, 0.3986, 0.7329], ["O", 0.0143, 0.931, 0.9657], ["Si", 0.0541, 0.8504, 0.9258], ["O", 0.3754, 0.9795, 0.8004], ["N", 0.9136, 0.3364, 0.4757], ["N", 0.503, 0.801, 0.8316], ["Si", 0.9913, 0.6171, 0.6048], ["O", 0.8599, 0.3344, 0.6904], ["Si", 0.7901, 0.1663, 0.7681], ["N", 0.1292, 0.6651, 0.6028], ["O", 0.3656, 0.8923, 0.8845], ["O", 0.7134, 0.226, 0.7337], ["O", 0.304, 0.7732, 0.784], ["O", 0.0765, 0.0172, 0.7591], ["O", 0.1881, 0.8436, 0.9199], ["Si", 0.1807, 0.0756, 0.4982], ["O", 0.6273, 0.3215, 0.5786], ["O", 0.5893, 0.57, 0.8193], ["Si", 0.7437, 0.8767, 0.6638], ["N", 0.6107, 0.7001, 0.9528], ["O", 0.4513, 0.9486, 0.6177], ["O", 0.4794, 0.3449, 0.9685], ["O", 0.0799, 0.1366, 0.4656], ["O", 0.2504, 0.0832, 0.7201], ["O", 0.1595, 0.9435, 0.4897], ["Si", 0.1589, 0.1555, 0.692], ["Si", 0.7652, 0.1916, 0.9542], ["O", 0.3814, 0.7927, 0.957], ["Si", 0.0453, 0.557, 0.7737], ["O", 0.7735, 0.1465, 0.5908], ["N", 0.1446, 0.54, 0.4714], ["O", 0.0363, 0.8493, 0.6315], ["O", 0.8287, 0.072, 0.9432], ["N", 0.9709, 0.9346, 0.8961], ["Si", 0.9887, 0.3524, 0.7086], ["Si", 0.1337, 0.8318, 0.5175], ["O", 0.7123, 0.159, 0.8082], ["N", 0.5388, 0.0384, 0.8457], ["Si", 0.3315, 0.9468, 0.5954], ["O", 0.6826, 0.2427, 0.6523], ["N", 0.2851, 0.347, 0.4878], ["Si", 0.8971, 0.6886, 0.5186], ["O", 0.8681, 0.9709, 0.5468], ["N", 0.1124, 0.1609, 0.9788], ["O", 0.8953, 0.9732, 0.4676], ["O", 0.3033, 0.2484, 0.5609], ["O", 0.9025, 0.8278, 0.7578], ["Si", 0.1671, 0.355, 0.6414], ["N", 0.2736, 0.2087, 0.9142], ["O", 0.7734, 0.9772, 0.8477], ["O", 0.7322, 0.5385, 0.6083], ["O", 0.3536, 0.5406, 0.7899], ["Si", 0.1995, 0.5348, 0.5913], ["N", 0.9966, 0.7299, 0.946], ["N", 0.097, 0.0257, 0.6774], ["Si", 0.0563, 0.5993, 0.9482], ["Si", 0.9485, 0.3692, 0.9321], ["Si", 0.6621, 0.7912, 0.9169], ["O", 0.6006, 0.5987, 0.466], ["O", 0.118, 0.6599, 0.7534], ["Si", 0.1935, 0.1797, 0.5775], ["N", 0.8758, 0.2851, 0.9683], ["O", 0.2501, 0.7521, 0.5086], ["N", 0.2843, 0.4333, 0.8631], ["O", 0.713, 0.5802, 0.5324], ["O", 0.6587, 0.9713, 0.6447], ["N", 0.8999, 0.6397, 0.5662], ["O", 0.659, 0.3955, 0.8602], ["Si", 0.6405, 0.8478, 0.7584], ["Si", 0.6452, 0.5407, 0.7108], ["O", 0.8301, 0.884, 0.9871], ["O", 0.066, 0.3534, 0.5243], ["Si", 0.2638, 0.4538, 0.8129], ["O", 0.3983, 0.8653, 0.4706], ["Si", 0.4221, 0.3153, 0.7727], ["O", 0.531, 0.5772, 0.7348], ["O", 0.9647, 0.0554, 0.6093], ["O", 0.6431, 0.4078, 0.7001], ["Si", 0.8439, 0.506, 0.766], ["Si", 0.5825, 0.5963, 0.516], ["N", 0.1166, 0.1351, 0.5369], ["Si", 0.3571, 0.2471, 0.5156], ["Si", 0.4177, 0.8472, 0.7916], ["Si", 0.3872, 0.8073, 0.5143], ["N", 0.2535, 0.4562, 0.6263], ["O", 0.0511, 0.4896, 0.5891], ["N", 0.495, 0.2458, 0.5122], ["Si", 0.6116, 0.7018, 0.8291], ["N", 0.5241, 0.7344, 0.5249], ["O", 0.5721, 0.8885, 0.9057], ["O", 0.8946, 0.7918, 0.8371], ["N", 0.6619, 0.1575, 0.9875], ["O", 0.2958, 0.3321, 0.7926], ["O", 0.6651, 0.6165, 0.672], ["Si", 0.4928, 0.9102, 0.8672], ["O", 0.3101, 0.4694, 0.94], ["N", 0.9045, 0.1908, 0.5331], ["Si", 0.8591, 0.8866, 0.8695], ["O", 0.7547, 0.4272, 0.7916], ["O", 0.5032, 0.8285, 0.7535], ["O", 0.2018, 0.8444, 0.7215], ["N", 0.8595, 0.0531, 0.7467], ["Si", 0.6343, 0.4395, 0.8157], ["O", 0.9059, 0.5813, 0.4892], ["Si", 0.9873, 0.1251, 0.7523], ["Si", 0.2608, 0.4889, 0.4973], ["Si", 0.6606, 0.2122, 0.6058], ["Si", 0.8845, 0.8969, 0.5067], ["Si", 0.2559, 0.5372, 0.8994], ["Si", 0.7989, 0.5312, 0.5668], ["Si", 0.7263, 0.3009, 0.6932], ["Si", 0.4009, 0.5367, 0.7433], ["O", 0.3071, 0.1232, 0.4925], ["O", 0.2666, 0.8489, 0.6213], ["O", 0.1524, 0.617, 0.9825], ["O", 0.6056, 0.938, 0.4907], ["O", 0.9103, 0.607, 0.644], ["O", 0.5641, 0.1182, 0.5977], ["Si", 0.3148, 0.7938, 0.9146], ["O", 0.2243, 0.2424, 0.6631], ["Si", 0.4344, 0.4, 0.9278]]}, "definitions": "The barrier for holes is the channel's valence edge less the insulator's, and that for electrons is the insulator's conduction edge less the channel's. By our own rule, the glass's valence edge passes over one filled level for every 20 anions, which in oxides usually puts it 0.2 to 0.7 eV under the highest, and with nitrogen can put it further. Its conduction edge passes over up to as many empty levels that are spread over fewer than ten atoms.", "run_times": ["r²SCAN and HSE06 on the channel's crystal in our DFT code (8 atoms): 322 s on 16 vCPUs (Intel Xeon).", "melt, quench and vibrations of the glass with PET-MAD, 6 runs (118 atoms): 2,823 to 2,901 s each on 4 vCPUs (AMD EPYC).", "r²SCAN relaxation of the glass in our DFT code, 6 runs (118 atoms): 81 to 374 s each on 16 vCPUs (AMD EPYC, Intel Xeon).", "levels of the glass in our DFT code, once with HSE06 and twice with dielectric-dependent PBE0, 6 runs (118 atoms): 159 to 203 s each on 16 vCPUs (AMD EPYC).", "melt and quench of the insulator on the channel with PET-MAD, 10 runs (268 atoms): 621 to 1,804 s each on 16 vCPUs (AMD EPYC, Intel Xeon).", "r²SCAN relaxation of the stack in our DFT code, 10 runs (268 atoms): 190 to 486 s each on 16 vCPUs (AMD EPYC, Intel Xeon)."]}